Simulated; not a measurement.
{"formula": "Tl3PmAc2Se6", "space_group": "C2/m", "property": "relaxed structure and formation energy", "method": {"name": "r²SCAN+rVV10", "program": "our DFT code", "known_error": "On compounds with a large volume per atom in our tests, it missed measured formation enthalpies by 0.06 eV per atom and volumes by 1.7% on average."}, "notes": ["A learned potential took the relaxation's first steps, and DFT finished it. No distortion of lower symmetry was looked for, except any that an order of spins or orbitals brings, so the crystal may be unstable against one.", "The values with spin–orbit coupling rest on a further run, with no atom moved. All the others leave it out. In our tests on six compounds, our DFT code and VASP differed by 0.01 eV per atom on average in the coupling's effect on the formation energy.", "The hull is built from a list of measured and predicted phases of these elements, in the same method. Most of those were relaxed by a learned potential and then loosely by DFT, which in a few left the potential's cell as it was.", "The density takes Pm's mass number as 145.", "A label such as Tl1 counts that element's sites, in the structure's order.", "Our list of phases has no other structure of this formula, so none was compared.", "Pm is calculated as trivalent, with its 4f electrons held in the core, so their moment and levels are left out. Its PAW file is pslibrary's, regenerated with an added f projector that was set by agreement with VASP.", "Holding 4f in the core leaves false steps in formation energy from one lanthanide to the next. The energy above the hull mostly cancels these steps. A frozen 4f shell overstates the lanthanides' contraction. In our r²SCAN tests against measured cells, insulators' volumes were typically 2% too large with Pr or Nd and 1 to 2% too small with Dy to Tm, against 0.5% too large with Y, La or Lu.", "Promethium and actinium have no stable isotopes, so this crystal is radioactive.", "The gap in r²SCAN+rVV10 is typically 20 to 30% too narrow, by our tests.", "Its values with spin–orbit coupling are our DFT code's without it, plus the changes that VASP finds in r²SCAN, since our DFT code can't add it with our PAW files that hold 4f electrons in the core."], "structure": {"cell": {"a": 7.701, "b": 13.323, "c": 8.025, "beta": 108.61}, "sites": [["Tl", "2a", 0, 0, 0], ["Tl", "4g", 0, 0.3324, 0], ["Pm", "2d", 0, 0.5, 0.5], ["Ac", "4h", 0, 0.1665, 0.5], ["Se", "4i", 0.2539, 0, 0.7206], ["Se", "8j", 0.2321, 0.3403, 0.717]], "relaxed_in": "r²SCAN+rVV10", "before_relaxation": {"source": "a calculated one from the Alexandria database", "space_group": "C2/m", "cell": {"a": 7.768, "b": 13.449, "c": 8.141, "beta": 108.52}, "sites": [["Tl", "2a", 0, 0, 0], ["Tl", "4g", 0, 0.3335, 0], ["Pm", "2d", 0, 0.5, 0.5], ["Ac", "4h", 0, 0.1667, 0.5], ["Se", "4i", 0.2518, 0, 0.7164], ["Se", "8j", 0.2314, 0.3399, 0.7137]]}}, "values": {"formation_energy_eV_per_atom": -1.619, "energy_above_hull_meV_per_atom": 25, "band_gap_eV": 1.84, "gap_is_direct": false, "least_direct_gap_eV": 2.15, "density_g_per_cm3": 7.18, "volume_Å3_per_atom": 32.51, "magnetic_order_without_4f_moments": "none", "formation_energy_with_spin_orbit_eV_per_atom": -1.578, "band_gap_with_spin_orbit_eV": 1.8, "least_direct_gap_with_spin_orbit_eV": 2.0, "dimensions_of_bonding": 3, "is_polar": false, "nearest_neighbours_Å": {"Pm–Se": 2.96, "Ac–Se": 3.1, "Tl–Se": 3.3}, "neighbours": {"Tl1": "6 Se (4 at 3.31 and 2 at 3.41 Å) [TlSe₆ octahedron, angles 80 to 100°]", "Tl2": "6 Se (2 at 3.30, 2 at 3.31 and 2 at 3.42 Å) [TlSe₆ octahedron, angles 80 to 98°]", "Pm": "6 Se (4 at 2.96 and 2 at 2.98 Å) [PmSe₆ octahedron]", "Ac": "6 Se (4 at 3.10 and 2 at 3.11 Å) [AcSe₆ octahedron, angles 83 to 94°]", "Se1": "1 Pm at 2.98 Å, 2 Ac at 3.11 Å and 3 Tl (2 at 3.30 and 1 at 3.41 Å)", "Se2": "1 Pm at 2.96 Å, 2 Ac at 3.10 Å and 3 Tl (2 at 3.31 and 1 at 3.42 Å)"}, "lowest_mixture_of_other_formulas": [{"formula": "TlAc5Se8", "space_group": "I-4", "share_of_atoms": 0.467, "formation_energy_eV_per_atom": -2.203, "structure_is_by_analogy": true}, {"formula": "TlPmSe2", "space_group": "R-3m", "share_of_atoms": 0.333, "formation_energy_eV_per_atom": -1.593, "structure_is_by_analogy": true}, {"formula": "Tl2Se", "space_group": "P3", "share_of_atoms": 0.2, "formation_energy_eV_per_atom": -0.424, "structure_is_by_analogy": true}], "energy_above_that_mixture_meV_per_atom": 25}, "notes_on_the_results": {"notes": ["Through its 6 Se, each Tl shares edges with 6 Tl, 2 Pm and 4 Ac, and corners with 2 Pm and 4 Ac. Through its 6 Se, Pm shares edges with 6 Tl and 6 Ac, and corners with 6 Tl. Through its 6 Se, Ac shares edges with 6 Tl, 3 Pm and 3 Ac, and corners with 6 Tl.", "The formation energy is relative to hcp Tl, double hcp Pm, fcc Ac and trigonal Se.", "No moments survive from a start with parallel spins.", "The band gap is indirect, from the zone-boundary point k = (0, 0, 0.5) to the zone-boundary point k = (0.5, 0.5, −0.5). The least direct gap lies at the zone-boundary point k = (0, 0, 0.5). Here k is in the reciprocal axes of the conventional cell.", "In VASP's r²SCAN, the gap with spin–orbit coupling is 1.86 eV, against 1.90 eV without it."]}, "run_times": {"relaxation_and_ground_state": ["The learned potential PET-OMat, first guess at the structure, which DFT may not use (12 atoms): 6 s on 4 vCPUs (Intel Xeon).", "Our DFT code, r²SCAN+rVV10 single point (12 atoms, 3×3×3 k-mesh, spin-polarised): 2.0 min on 4 vCPUs (Intel Xeon).", "Our DFT code, r²SCAN+rVV10 relaxation, 2 runs (12 atoms): 35 s (96 k-points, 2 steps) and 2.0 min (3×3×3 k-mesh, 7 steps) on 16 vCPUs (Intel Xeon).", "Our DFT code, r²SCAN+rVV10 single point with band energies, 2 runs (12 atoms, 3×3×3 k-mesh): 22 s (bands at 39 k-points) and 31 s (bands at 73 k-points) on 16 vCPUs (Intel Xeon)."]}}